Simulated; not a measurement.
{"formula": "C12H14O3", "space_group": "P-1", "property": "Bader charges", "method": {"name": "r²SCAN+rVV10, with Bader's analysis of the density", "program": "our DFT code", "known_error": "In our tests on over 100 crystals, our DFT code's and VASP's mean charges of an element differed by 0.01 e in the median, and by about 0.3 e at most, in perchlorates, where our DFT code's match a calculation with all the electrons."}, "notes": ["Sites are numbered by element in the order of the structure's list, and are given only where an element's atoms differ by 0.05 e or more.", "A Bader charge is not an oxidation state: in a salt it's usually smaller, and in an alloy it also counts how the atoms share the space.", "Our own script averages the atoms' charges, and gives any maximum of the density on a bond between two like atoms of a non-metal or metalloid to those atoms.", "The remaining notes are on the crystal's structure and ground state.", "In a crystal of molecules, the gap in r²SCAN+rVV10 was typically 35 to 45% narrower than by G₀W₀ in our tests."], "structure": {"cell": {"a": 7.099, "b": 7.879, "c": 9.965, "alpha": 72.72, "beta": 71.52, "gamma": 80.31}, "sites": [["C", "2i", 0.0136, 0.0987, 0.3333], ["C", "2i", 0.0199, 0.9435, 0.2694], ["C", "2i", 0.0258, 0.5767, 0.1498], ["C", "2i", 0.1786, 0.9628, 0.757], ["C", "2i", 0.1967, 0.9418, 0.1359], ["C", "2i", 0.2197, 0.4997, 0.0602], ["C", "2i", 0.2212, 0.6121, 0.1543], ["C", "2i", 0.2806, 0.5799, 0.4185], ["C", "2i", 0.3199, 0.6173, 0.2579], ["C", "2i", 0.3271, 0.778, 0.128], ["C", "2i", 0.3635, 0.0594, 0.682], ["C", "2i", 0.4693, 0.5013, 0.3256], ["H", "2i", 0.0047, 0.8166, 0.3526], ["H", "2i", 0.0598, 0.5157, 0.7548], ["H", "2i", 0.0598, 0.3184, 0.91], ["H", "2i", 0.1646, 0.8946, 0.8717], ["H", "2i", 0.1665, 0.4906, 0.4879], ["H", "2i", 0.2612, 0.5558, 0.9424], ["H", "2i", 0.2592, 0.358, 0.096], ["H", "2i", 0.2962, 0.6843, 0.4639], ["H", "2i", 0.369, 0.1304, 0.5687], ["H", "2i", 0.3644, 0.1543, 0.7423], ["H", "2i", 0.3918, 0.4469, 0.6888], ["H", "2i", 0.4658, 0.7968, 0.0408], ["H", "2i", 0.4968, 0.967, 0.683], ["H", "2i", 0.4798, 0.3604, 0.332], ["O", "2i", 0.1212, 0.1534, 0.3798], ["O", "2i", 0.1657, 0.8261, 0.6832], ["O", "2i", 0.2243, 0.0777, 0.0351]], "relaxed_in": "r²SCAN+rVV10", "starting_structure": "a measured one from the Crystallography Open Database"}, "values": {"mean_charges_e": {"C": 0.22, "H": 0.06, "O": -1.18}, "charges_of_unlike_sites_e": {"C1": 1.7, "C2": -0.06, "C3": -0.07, "C4": 0.38, "C5": 1.02, "C6": -0.04, "C7": -0.07, "C8": -0.06, "C9": -0.05, "C10": -0.07, "C11": -0.02, "C12": -0.04, "H1": 0.1, "H2": 0.06, "H3": 0.09, "H4": 0.08, "H5": 0.05, "H6": 0.05, "H7": 0.07, "H8": 0.07, "H9": 0.04, "H10": 0.05, "H11": 0.05, "H12": 0.1, "H13": 0.05, "H14": 0.05, "O1": -1.24, "O2": -1.07, "O3": -1.21}, "mean_basin_volumes_Å3": {"C": 8.9, "H": 6.5, "O": 17.3}}, "ground_state": {"method": "r²SCAN+rVV10", "program": "our DFT code", "energy_above_hull_meV_per_atom": 288, "magnetic_order": "none"}, "notes_on_the_results": {"notes": ["The remaining notes are on the crystal's structure and ground state.", "Its volume ends 5% smaller than in the measured structure from which it began. The calculation leaves out thermal and zero-point expansion."]}, "run_times": {"this_property": ["Our DFT code, r²SCAN+rVV10 single point with Bader charges (58 atoms, 96 k-points): 43 s on 16 vCPUs (AMD EPYC)."]}}